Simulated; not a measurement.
{"series": "Exchange of hydroxide, oxide or water for Cl⁻, and a proton, to give Mo(V) with 1 × chloride, at a net charge of q", "what_changes": "the net charge q, by protons", "about": "These values are gathered from the members' own records, and the series may have further members that aren't given here. A pair of members is compared in the methods that have both. The methods disagree on it if two put it in opposite orders, each by more than any stated margin, and it's otherwise too close to tell if one is within that margin. Signs are counted likewise. A percentage is null where the mean size is within the margin. Agreement between methods doesn't show that they're right.", "quantities": [{"quantity": "log₁₀ K of exchange, with 12 outer waters", "methods_and_checks": ["Single points in def2-TZVPD and SMD water, with any CCSD(T) in a local approximation (DLPNO) and near its basis limit, on B3LYP-D4's structures and vibrations of the lowest forms that a learned potential proposed, at 25 °C. Any CCSD(T) has ωB97M-V's outer waters. All methods share their arrangements, which scatter by about 6 kJ/mol a solute, so small differences between members may be chance. We found too few measured constants of this sort to check it. As a rough guide, this is the check of our binding constants. Against 553 binding constants that were measured, or follow from measured constants, ωB97M-V's values with 12 outer waters were 2.5 powers of ten off on average (50% of their mean size), with a mean error of +1.8."], "members": [{"member": "q = 0", "note": "[MoO(OH)₃(H₂O)] + Cl⁻ + H⁺ ⇌ [MoOCl(OH)₂(H₂O)₂].", "ωB97M-V": 1.8, "PBE0-D3(BJ)": -0.8, "r²SCAN-D4": -0.6}, {"member": "q = −1", "note": "[MoO(OH)₄]⁻ + Cl⁻ + H⁺ ⇌ [MoOCl(OH)₃(H₂O)]⁻.", "ωB97M-V": 2.0, "PBE0-D3(BJ)": -0.4, "r²SCAN-D4": -0.8}], "agreement": {"margin": 0.5, "all methods": {"on_each_member's_sign": {"agree": 0, "disagree": 2}, "on_each_pair's_order": {"agree": 0, "disagree": 0, "too_close_to_tell": 1}}, "PBE0-D3(BJ) against ωB97M-V": {"on_each_member's_sign": {"agree": 0, "disagree": 1, "too_close_to_tell": 1}, "on_each_pair's_order": {"agree": 0, "disagree": 0, "too_close_to_tell": 1}, "mean_difference": -2.5, "mean_absolute_difference_as_percent_of_the_mean_size": 131.6, "mean_absolute_difference_in_changes_between_members_as_percent_of_their_mean_size": null}, "r²SCAN-D4 against ωB97M-V": {"on_each_member's_sign": {"agree": 0, "disagree": 2}, "on_each_pair's_order": {"agree": 0, "disagree": 0, "too_close_to_tell": 1}, "mean_difference": -2.6, "mean_absolute_difference_as_percent_of_the_mean_size": 136.8, "mean_absolute_difference_in_changes_between_members_as_percent_of_their_mean_size": null}}}, {"quantity": "log₁₀ K of exchange, with no outer waters", "methods_and_checks": ["Single points in def2-TZVPD and SMD water, with any CCSD(T) in a local approximation (DLPNO) and near its basis limit, on B3LYP-D4's structures and vibrations of the lowest forms that a learned potential proposed, at 25 °C. Each species' form was chosen by ωB97M-V, allowing for outer waters, and so needn't be its lowest without them, or in another method. We found too few measured constants of this sort to check it. As a rough guide, this is the check of our binding constants. Against 553 binding constants that were measured, or follow from measured constants, ωB97M-V's values with no outer waters were 9.3 powers of ten off on average (185% of their mean size), with a mean error of +9.3."], "members": [{"member": "q = 0", "note": "[MoO(OH)₃(H₂O)] + Cl⁻ + H⁺ ⇌ [MoOCl(OH)₂(H₂O)₂].", "ωB97M-V": 6.8, "PBE0-D3(BJ)": 9.2, "r²SCAN-D4": 8.8, "LC-ωPBE-D3(BJ)": 9.5}, {"member": "q = −1", "note": "[MoO(OH)₄]⁻ + Cl⁻ + H⁺ ⇌ [MoOCl(OH)₃(H₂O)]⁻.", "ωB97M-V": 6.6, "PBE0-D3(BJ)": 9.0, "r²SCAN-D4": 8.5, "LC-ωPBE-D3(BJ)": 9.3}], "agreement": {"margin": 0.5, "all methods": {"on_each_member's_sign": {"agree": 2, "disagree": 0}, "on_each_pair's_order": {"agree": 0, "disagree": 0, "too_close_to_tell": 1}}, "PBE0-D3(BJ) against ωB97M-V": {"on_each_member's_sign": {"agree": 2, "disagree": 0}, "on_each_pair's_order": {"agree": 0, "disagree": 0, "too_close_to_tell": 1}, "mean_difference": 2.4, "mean_absolute_difference_as_percent_of_the_mean_size": 35.8, "mean_absolute_difference_in_changes_between_members_as_percent_of_their_mean_size": null}, "r²SCAN-D4 against ωB97M-V": {"on_each_member's_sign": {"agree": 2, "disagree": 0}, "on_each_pair's_order": {"agree": 0, "disagree": 0, "too_close_to_tell": 1}, "mean_difference": 1.95, "mean_absolute_difference_as_percent_of_the_mean_size": 29.1, "mean_absolute_difference_in_changes_between_members_as_percent_of_their_mean_size": null}, "LC-ωPBE-D3(BJ) against ωB97M-V": {"on_each_member's_sign": {"agree": 2, "disagree": 0}, "on_each_pair's_order": {"agree": 0, "disagree": 0, "too_close_to_tell": 1}, "mean_difference": 2.7, "mean_absolute_difference_as_percent_of_the_mean_size": 40.3, "mean_absolute_difference_in_changes_between_members_as_percent_of_their_mean_size": null}}}, {"quantity": "the product's shortest bond from the centre to that ligand, in Å", "methods_and_checks": ["B3LYP-D4 in C-PCM water, with no outer waters. Each species' form was chosen by ωB97M-V, allowing for outer waters, and so needn't be its lowest without them, or in another method."], "members": [{"member": "q = 0", "note": "In [MoOCl(OH)₂(H₂O)₂].", "B3LYP-D4": 2.431}, {"member": "q = −1", "note": "In [MoOCl(OH)₃(H₂O)]⁻.", "B3LYP-D4": 2.46}]}]}